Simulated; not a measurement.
{"formula": "ZnPtRh2O6", "space_group": "Cmmm", "property": "orbital make-up of the electronic states", "method": {"name": "r²SCAN, with Löwdin's projections of the states", "program": "our DFT code", "known_error": "In our tests on 61 crystals, our DFT code and VASP agreed within 0.05 eV on a centre and 1 point on a share nine times in ten, but another choice of orbitals often changes a share by 10 to 60% of itself, and typically moves a centre by 0.1 eV, or by 0.3 for an early metal's d and 0.7 for a metal's p."}, "notes": ["Our DFT code projects the states on free atoms' orbitals, made orthogonal by Löwdin's method, and our own script averages over energy, so counts and shares are approximate.", "A shell's centre is the mean energy of the middle 80% of its filled states, over all its element's atoms, and its marks are the means around their 10% and 90% points. Its count includes its share of the bonds, so a formally empty shell has one too.", "What a shell has below the lowest energy that is counted, as in the 2s bands of N, O and F, is left out, so its count can be short.", "In our tests against measurement (in arXiv:1505.05245 and arXiv:2007.11150), r²SCAN put the d states of Zn and Cd 1.6 to 3.2 eV too high.", "Energies are from the Fermi level, and states are counted down to −12 eV, or −17 for Zn 3d. A shell may have gaps between its marks, so its centre is a mean and needn't be a level. Weight in a distant band can pull a mark far out, and the centre too.", "Densities of states are of both spins, and are converged to about 5%, except beside narrow peaks and in dips. Those at the Fermi level are averaged over about 0.1 eV, so beside a steep edge they take in its tail.", "The rest of the states lies in shells that aren't named, such as most elements' outer s, or in no orbital, as between the atoms. Most metals' empty p shells aren't projected on, so their neighbours' counts and shares take in part of that weight.", "These states are calculated without spin–orbit coupling, which would split Pt 5d.", "The remaining notes are on the crystal's structure and ground state.", "Without a U, r²SCAN can turn an insulating oxide or halide with moments into a metal.", "The magnetic orders were compared without spin–orbit coupling, which is strong on Rh, and can change which is lowest.", "r²SCAN can give a metal moments that are too large, or that the real one lacks, and can choose the wrong order."], "caution": "The crystal's structure or ground state is in some doubt; see the notes after the results.", "values": {"filled_shells": {"Zn 3d": {"electrons_per_atom": 9.9, "centre_eV": -5.66, "lower_mark_eV": -6.4, "upper_mark_eV": -4.3}, "Pt 5d": {"electrons_per_atom": 8.0, "centre_eV": -3.36, "lower_mark_eV": -7.3, "upper_mark_eV": -0.8}, "Rh 4d": {"electrons_per_atom": 7.1, "centre_eV": -2.8, "lower_mark_eV": -6.9, "upper_mark_eV": -0.5}, "O 2p": {"electrons_per_atom": 4.9, "centre_eV": -4.4, "lower_mark_eV": -7.3, "upper_mark_eV": -1.1}}, "states_at_the_fermi_level_per_eV_per_atom": 0.48, "mean_states_per_eV_per_atom_in_ranges_from_the_fermi_level": {"−1.5 to 0 eV": 0.84, "−0.3 to 0 eV": 0.64, "0 to 0.3 eV": 0.34, "0 to 1.5 eV": 0.13}, "shares_at_the_fermi_level_percent": {"Rh 4d": 46, "O 2p": 34, "Pt 5d": 14, "Zn 3d": 1, "the rest": 5}, "states_at_the_fermi_level_per_eV_per_atom_of_its_element": {"Zn 3d": 0.028, "Pt 5d": 0.68, "Rh 4d": 1.11, "O 2p": 0.27}}, "structure": {"cell": {"a": 7.153, "b": 9.978, "c": 3.093}, "sites": [["Zn", "2a", 0, 0, 0], ["Pt", "2b", 0.5, 0, 0], ["Rh", "4f", 0.25, 0.25, 0.5], ["O", "4j", 0, 0.1482, 0.5], ["O", "8p", 0.1954, 0.3668, 0]], "relaxed_in": "r²SCAN", "starting_structure": "a calculated one, made by putting other elements into a structure from the Materials Project or the Crystallography Open Database and relaxing it with the learned potential PET-OMat"}, "ground_state": {"method": "r²SCAN", "program": "our DFT code", "energy_above_hull_meV_per_atom": 47, "magnetic_order": "ferromagnetic", "kind_of_order_is_decided_in_this_method": false}, "notes_on_the_results": {"notes": ["Within 1.5 eV of the Fermi level the density of states, per eV and atom and averaged over about 0.1 eV, is highest (1.06) at −0.65 eV. Unaveraged, it is under 0.002, as in a gap or a very light band, from about +0.83 to +1.68 eV.", "The remaining notes are on the crystal's structure and ground state.", "The magnetic order is undecided, since the lowest states are too close to rank with confidence."]}, "run_times": {"this_property": ["Our DFT code, r²SCAN single point with density of states (10 atoms, 396 k-points, 3,024-point k-mesh for the density of states, spin-polarised): 50 s on 16 vCPUs (AMD EPYC)."]}}